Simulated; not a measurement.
{"formula": "HfTiFe2Ir2Al2", "space_group": "P-4m2", "property": "Mössbauer parameters", "of": {"nucleus": "57Fe"}, "method": {"name": "r²SCAN", "program": "dft", "known_error": "In our tests its isomer shifts missed 37 measured ones by 0.07 mm/s on average, and its splittings were typically a quarter off, but far more in FeSi, FeP and FeSe and where d orbitals are nearly degenerate."}, "notes": ["The parameters are for atoms at rest. Velocities are for the γ ray of 14.41 keV. The splitting has the sign of eQVzz, for the excited level's tabulated quadrupole moment Q of +160 mb (Stone, IAEA, INDC(NDS)-0833, 2021).", "The isomer shift is against α-iron, at room temperature, from the density at the nucleus by a straight line that is fitted to the measured shifts of 37 sites.", "Spin–orbit coupling is left out, which can move the gradients at and beside Hf and Ir. In our tests it moved some heavy elements' by next to nothing, and Bi's in Bi₂Se₃ by over half.", "The remaining notes are on the crystal's structure and ground state.", "r²SCAN puts the magnetic metals Cr, Fe and Co too low in energy beside many of their compounds, so one that has been made can seem unstable, most of all where that element is among its competing phases.", "In an intermetallic compound, boride, carbide or silicide of a transition metal, the gap in r²SCAN can be too wide as well as too narrow."], "structure": {"cell": {"a": 4.273, "c": 6.06}, "sites": [["Hf", "1a", 0, 0, 0], ["Ti", "1c", 0.5, 0.5, 0.5], ["Fe", "2g", 0, 0.5, 0.2591], ["Ir", "2g", 0, 0.5, 0.741], ["Al", "1b", 0.5, 0.5, 0], ["Al", "1d", 0, 0, 0.5]], "relaxed_in": "r²SCAN", "starting_structure": "a calculated one from the Open Quantum Materials Database"}, "values": {"sites": {"Fe": {"isomer_shift_mm_per_s": 0.3, "quadrupole_splitting_mm_per_s": -0.04, "Vzz_1e21_V_per_m2": -0.22, "asymmetry": 0.38, "Vzz_axis": "at right angles to c"}}}, "ground_state": {"method": "r²SCAN", "program": "dft", "energy_above_hull_meV_per_atom": 33, "magnetic_order": "none"}, "notes_on_the_results": {"notes": ["By Löwdin's projections, Fe's d orbitals hold 7.04 electrons, and dxy + dx²−y² − (dxz + dyz)/2 − dz² is −0.01, with z along the axis of Vzz. These counts move charge from anions to cations, so they compare only between sites with like neighbours, and to about 0.03 electron. A positive imbalance makes Vzz more positive, but uneven p orbitals, which aren't counted, often outweigh it."]}, "run_times": {"this_property": ["r²SCAN single point with electric field gradients (8 atoms, 360 k-points): 19 s on 4 vCPUs (AMD EPYC).", "r²SCAN single point (8 atoms, 360 k-points): 20 s on 4 vCPUs (AMD EPYC).", "Together these used 2.6 vCPU-minutes."]}}